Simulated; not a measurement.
{"series": "The ions of VCp₂₋ₙ(NH2)ₙ, in the gas", "what_changes": "the number of Cp ligands that NH2 replaces, n", "about": "These values are gathered from the members' own records, and the series may have further members that aren't given here. A pair of members is compared in the methods that have both. The methods disagree on it if two put it in opposite orders, each by more than any stated margin, and it's otherwise too close to tell if one is within that margin. Signs are counted likewise. A percentage is null where the mean size is within the margin. Agreement between methods doesn't show that they're right.", "quantities": [{"quantity": "the vertical ionisation energy, in eV", "methods_and_checks": ["Single points in PySCF, in a triple-zeta basis with diffuse functions (quadruple zeta for CCSD(T)), on ωB97X-D3(BJ) structures, with a shared spin–orbit shift and, unless the value is vertical, zero-point energy. A member may never have been made. The check that follows covers only the members that are marked as within it. On 24 measured vertical ionisation energies of transition metals' compounds (d⁰ and d¹⁰ halides and oxides, metallocenes and two carbonyls), ωB97M-V is off by a mean of 0.22 eV (2.3%), which passes the limit of 5% that was set beforehand, as do its trends."], "members": [{"member": "VCp2", "note": "It's within the check.", "ωB97M-V": 6.73, "PBE0-D3(BJ)": 6.72, "r²SCAN-D4": 6.72, "B2GP-PLYP-D3(BJ)": 6.57}, {"member": "V(NH2)2", "note": "In the reference determinant of B2GP-PLYP-D3(BJ), V(NH2)2⁺ at the neutral's structure is a mixture of spins (⟨S²⟩ is 2.21, against 2.00 for a pure triplet), which makes B2GP-PLYP-D3(BJ) less sure.", "ωB97M-V": 7.23, "PBE0-D3(BJ)": 7.2, "r²SCAN-D4": 7.19, "B2GP-PLYP-D3(BJ)": 7.2, "CCSD(T)": 7.27}], "agreement": {"margin": 0.05, "all methods": {"on_each_member's_sign": {"agree": 2, "disagree": 0}, "on_each_pair's_order": {"agree": 1, "disagree": 0}}, "PBE0-D3(BJ) against ωB97M-V": {"on_each_member's_sign": {"agree": 2, "disagree": 0}, "on_each_pair's_order": {"agree": 1, "disagree": 0}, "mean_difference": -0.02, "mean_absolute_difference_as_percent_of_the_mean_size": 0.3, "mean_absolute_difference_in_changes_between_members_as_percent_of_their_mean_size": 4.0}, "r²SCAN-D4 against ωB97M-V": {"on_each_member's_sign": {"agree": 2, "disagree": 0}, "on_each_pair's_order": {"agree": 1, "disagree": 0}, "mean_difference": -0.025, "mean_absolute_difference_as_percent_of_the_mean_size": 0.4, "mean_absolute_difference_in_changes_between_members_as_percent_of_their_mean_size": 6.0}, "B2GP-PLYP-D3(BJ) against ωB97M-V": {"on_each_member's_sign": {"agree": 2, "disagree": 0}, "on_each_pair's_order": {"agree": 1, "disagree": 0}, "mean_difference": -0.095, "mean_absolute_difference_as_percent_of_the_mean_size": 1.4, "mean_absolute_difference_in_changes_between_members_as_percent_of_their_mean_size": 26.0}}}, {"quantity": "the adiabatic ionisation energy, in eV", "methods_and_checks": ["Single points in PySCF, in a triple-zeta basis with diffuse functions (quadruple zeta for CCSD(T)), on ωB97X-D3(BJ) structures, with a shared spin–orbit shift and, unless the value is vertical, zero-point energy. A member may never have been made. Each ion has the lowest form that any start reached. Other isomers weren't searched for, and may lie lower. The check that follows covers only the members that are marked as within it. On 23 measured adiabatic ionisation energies of transition metals' compounds (small oxides, carbonyls, Cp compounds and three monofluorides), ωB97M-V is off by a mean of 0.22 eV (2.9%), which passes the limit of 5% that was set beforehand, as do its trends."], "members": [{"member": "VCp2", "note": "It's within the check.", "ωB97M-V": 6.7, "PBE0-D3(BJ)": 6.63, "r²SCAN-D4": 6.58, "B2GP-PLYP-D3(BJ)": 6.54}, {"member": "V(NH2)2", "ωB97M-V": 6.96, "PBE0-D3(BJ)": 6.9, "r²SCAN-D4": 6.73, "B2GP-PLYP-D3(BJ)": 6.88, "CCSD(T)": 6.89}], "agreement": {"margin": 0.05, "all methods": {"on_each_member's_sign": {"agree": 2, "disagree": 0}, "on_each_pair's_order": {"agree": 1, "disagree": 0}}, "PBE0-D3(BJ) against ωB97M-V": {"on_each_member's_sign": {"agree": 2, "disagree": 0}, "on_each_pair's_order": {"agree": 1, "disagree": 0}, "mean_difference": -0.065, "mean_absolute_difference_as_percent_of_the_mean_size": 1.0, "mean_absolute_difference_in_changes_between_members_as_percent_of_their_mean_size": 3.8}, "r²SCAN-D4 against ωB97M-V": {"on_each_member's_sign": {"agree": 2, "disagree": 0}, "on_each_pair's_order": {"agree": 1, "disagree": 0}, "mean_difference": -0.175, "mean_absolute_difference_as_percent_of_the_mean_size": 2.6, "mean_absolute_difference_in_changes_between_members_as_percent_of_their_mean_size": 42.3}, "B2GP-PLYP-D3(BJ) against ωB97M-V": {"on_each_member's_sign": {"agree": 2, "disagree": 0}, "on_each_pair's_order": {"agree": 1, "disagree": 0}, "mean_difference": -0.12, "mean_absolute_difference_as_percent_of_the_mean_size": 1.8, "mean_absolute_difference_in_changes_between_members_as_percent_of_their_mean_size": 30.8}}}, {"quantity": "the peak of the total cross section for ionisation by electrons, in Å²", "methods_and_checks": ["The binary-encounter-Bethe (BEB) model, on PySCF's Hartree–Fock orbitals with its threshold moved to DFT's ionisation energy, or on G₀W₀'s levels from ωB97X-D3(BJ). Both have core potentials beyond Ne. On 1 measured peak cross section of a transition metal's compound, BEB on Hartree–Fock's levels is off by 0.30 Å² (2.0%), but that is too few to judge."], "members": [{"member": "VCp2", "BEB on Hartree–Fock's levels": 25.7, "BEB on G₀W₀'s levels": 29.1}, {"member": "V(NH2)2", "BEB on Hartree–Fock's levels": 9.33, "BEB on G₀W₀'s levels": 10.8}], "agreement": {"BEB on G₀W₀'s levels against BEB on Hartree–Fock's levels": {"on_each_member's_sign": {"agree": 2, "disagree": 0}, "on_each_pair's_order": {"agree": 1, "disagree": 0}, "mean_difference": 2.44, "mean_absolute_difference_as_percent_of_the_mean_size": 13.9, "mean_absolute_difference_in_changes_between_members_as_percent_of_their_mean_size": 11.8}}}, {"quantity": "the mean static electronic polarisability, in Å³", "methods_and_checks": ["ωB97M-V without its VV10 term, in PySCF, with all electrons in x2c-TZVPPall and diffuse functions. The polarisability is the electronic part alone, from the dipole in small static fields. The check that follows covers only the members that are marked as within it. On 16 measured polarisabilities (of hydrides, halides, three metallocenes and OsO4), ωB97M-V is off by a mean of 0.31 Å³ (3.6%), which passes the limit of 6% that was set beforehand, as do its trends."], "members": [{"member": "VCp2", "ωB97M-V": 19.0}, {"member": "V(NH2)2", "ωB97M-V": 9.49}]}]}